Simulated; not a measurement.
{"formula": "ScTiCoNi", "space_group": "F-43m", "property": "phonon-limited electrical resistivity", "method": {"name": "An attempt at harmonic phonons and their coupling to the electrons by linear response in r²SCAN, without spin–orbit coupling, and then at the Boltzmann equation, whose result our own script scales to the converged plasma energy", "program": "dft", "known_error": "In our tests it gave 0.35 to 1.6 times the measured resistivities of 37 compounds, and typically 0.85 times."}, "notes": ["Spin fluctuations are left out, and if they are strong here they would add to the resistivity.", "The remaining notes are on the crystal's structure and ground state.", "r²SCAN puts the magnetic metals Cr, Fe and Co too low in energy beside many of their compounds, so one that has been made can seem unstable, most of all where that element is among its competing phases.", "r²SCAN can give a metal moments that are too large, or that the real one lacks, and can choose the wrong order."], "caution": "Some of these results are doubtful; see the notes after them.", "values": {"resistivity_300K_microohm_cm": null}, "structure": {"cell": {"a": 6.149}, "sites": [["Sc", "4a", 0, 0, 0], ["Ti", "4b", 0.5, 0.5, 0.5], ["Co", "4c", 0.25, 0.25, 0.25], ["Ni", "4d", 0.75, 0.75, 0.75]], "relaxed_in": "r²SCAN", "starting_structure": "a calculated one from the Alexandria database"}, "ground_state": {"method": "r²SCAN", "program": "dft", "energy_above_hull_meV_per_atom": 113, "magnetic_order": "ferromagnetic", "kind_of_order_is_decided_in_this_method": false}, "notes_on_the_results": {"notes": ["No value is given. The ground state has moments, which a run in PBEsol didn't keep, and this calculation is of the crystal without them.", "The run's numbers follow all the same. They may be far off.", "The DFT code relaxed the crystal again in r²SCAN, where its volume is 2.9% smaller. Linear response gave its harmonic phonons and their coupling to the electrons, on a mesh that stands for a supercell 13 Å wide. The electrons' smearing of 0.4 eV, with which the phonons were calculated, can hide a weak charge-density wave.", "By the Boltzmann equation, phonons give a perfect crystal 33.5 μΩ cm at 300 K.", "Carriers, in r²SCAN: a plasma energy of 4.76 eV, 1.04 states per eV per atom at the Fermi level, and a root mean square speed of 0.34 × 10⁶ m/s.", "Scattering: λ = 0.69, and λ_tr = 0.68 with each collision counted by how much it turns the current. Half of λ_tr comes from phonons under 13.0 meV. The lifetime, by Drude's formula, is 6.44 fs.", "In μΩ cm, the resistivity is 1207 λ_tr over the square of the plasma energy in eV, times 0.97 for how fully 300 K excites the phonons, and times 0.95 for the rest: the current favours the states that scatter least, and the bands change within kT of the Fermi level. With only the temperature and the phonons' excitation changed, as in Ziman's formula, it rises by 0.353% per K at 300 K, and falls to 6.2 μΩ cm at 77 K, where that formula errs high.", "The mean free path, weighted by the current, is 2.67 nm. That is so short that a real crystal's resistivity would begin to saturate, below this value. A square wire 8 nm wide would have 40.0 μΩ cm, if its walls scatter every electron diffusely.", "By Drude's formula, the resistivity is scaled from the plasma energy on the Fermi surface's mesh to the converged one. The mean free path isn't scaled, and its change with the mesh isn't given. With an eighth of the points on the mesh for the Fermi surface, the resistivity comes out 5% lower, and the wire's differs by 2%. The full mesh's density of states is within 3% of the converged one. The phonons' own mesh wasn't refined. The phonons were calculated directly at none of the wavevectors that would double the primitive cell, so an instability there could be missed.", "The remaining notes are on the crystal's structure and ground state.", "The magnetic order is undecided, since the lowest states are too close to rank with confidence."]}, "run_times": {"this_property": ["r²SCAN single point (4 atoms, 6×6×6 k-mesh): 4 s on 4 vCPUs (Intel Xeon).", "r²SCAN relaxation, 2 runs (4 atoms): 23 s (9×9×9 k-mesh, 5 steps) and 32 s (16×16×16 k-mesh, 2 steps) on 4 vCPUs (Intel Xeon).", "r²SCAN DFPT electron–phonon coupling with its ground state, Boltzmann resistivity and Eliashberg equations (4 atoms, 9×9×9 k-mesh, 3×3×3 q-mesh, 24×24×24 fine k- and q-mesh): 27 min on 16 vCPUs (Intel Xeon).", "Together these used 7.3 vCPU-hours."]}}